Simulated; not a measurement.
{"formula": "MnIn2GaO6", "space_group": "P1", "property": "band gap", "method": {"name": "HSE06, without phonons or spin–orbit coupling", "program": "dft", "known_error": "In our tests on 44 magnetic insulators of 3d metals, HSE06 missed the measured gap, mostly an edge of absorption, by 0.7 eV on average, and was usually too wide."}, "notes": ["Whether the gap is direct is judged in the zone of the magnetic cell, which is twice as large as the crystal's primitive cell and folds its bands.", "Excitations within a partly filled d shell can absorb light far below this gap.", "HSE06 with spin–orbit coupling isn't set up here for magnets.", "Spin–orbit coupling, which is left out, may change this gap.", "The remaining notes are on the crystal's structure and ground state.", "r²SCAN+U can choose the wrong magnetic order, or give one to a crystal that really has none."], "caution": "The crystal's structure or ground state is in some doubt; see the notes after the results.", "structure": {"cell": {"a": 5.204, "b": 5.278, "c": 5.481, "alpha": 62.02, "beta": 89.69, "gamma": 61.61}, "sites": [["Mn", "1a", 0, 0, 0], ["In", "1a", 0.2127, 0.5654, 0.6409], ["In", "1a", 0.7158, 0.563, 0.1394], ["Ga", "1a", 0.4979, 0.9966, 0.4933], ["O", "1a", 0.1308, 0.0841, 0.2827], ["O", "1a", 0.2781, 0.0815, 0.7964], ["O", "1a", 0.402, 0.4488, 0.3183], ["O", "1a", 0.6161, 0.5213, 0.776], ["O", "1a", 0.7864, 0.837, 0.2881], ["O", "1a", 0.8882, 0.8326, 0.8006]], "relaxed_in": "r²SCAN+U (U = 1.7 eV on Mn)", "starting_structure": "a calculated one from the Alexandria database"}, "values": {"band_gap_eV": 2.89, "gap_type": "direct", "least_direct_gap_eV": 2.89, "band_gap_with_spin_orbit_eV": null, "sizes_of_the_largest_moments_within_atomic_spheres_μB": {"Mn": 3.34}}, "ground_state": {"method": "r²SCAN+U", "program": "dft", "energy_above_hull_meV_per_atom": 57, "band_gap_eV": 1.55, "magnetic_order": "antiferromagnetic", "kind_of_order_is_decided_in_this_method": false}, "notes_on_the_results": {"notes": ["The remaining notes are on the crystal's structure and ground state.", "The magnetic order is undecided, since the lowest states are too close to rank with confidence.", "The gap depends on the order: in r²SCAN+U and on the same k-points, another state, with a net moment of 4.0 μB per formula unit, has a gap that is 0.30 eV narrower."]}, "run_times": {"this_property": ["HSE06 single point with band energies (20 atoms, 32 k-points, bands at 2 k-points, spin-polarised): 67 s on 16 vCPUs (AMD EPYC)."]}}